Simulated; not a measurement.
{"reaction": "[TaO(OH)₃(H₂O)₂] + C₄H₆O₆ ⇌ [Ta(C₄H₄O₆)(OH)₃(H₂O)] + 2 H₂O", "what": "Exchange of hydroxide, oxide or water for C₄H₆O₆, to give Ta(V) with 1 × L-tartrate, at a net charge of 0", "ligand": {"name": "L-tartrate", "as_a_neutral_molecule": "C₄H₆O₆", "SMILES_without_its_movable_protons,_and_with_its_donors_numbered": "[O-:2]C(=[O:3])[C@H]([O-:1])[C@@H]([O-:6])C([O-:4])=[O:5]"}, "about": "An equilibrium in water at 25 °C and infinite dilution, of the sort that decides what wet etches, cleans and polishes dissolve and keep in solution. A complex here has one central atom, and is given in its lowest form found, with whatever number of bound waters that has. Ions and ligands are crossed to fill series, so many of these species would really precipitate, polymerise or react further, or form too slowly to be seen, and none of that is considered.", "series": ["Exchange of hydroxide, oxide or water for C₄H₆O₆, to give M(V) with 1 × L-tartrate, at a net charge of 0", "Exchange of hydroxide, oxide or water for L, with a charge of 0, to give Ta(V) with 1 × L, at a net charge of 0", "Exchange of hydroxide, oxide or water for C₄H₆O₆, to give Ta(V) with n × L-tartrate, at a net charge of 0", "Exchange of hydroxide, oxide or water for C₄H₆O₆, to give Ta(V) with 1 × L-tartrate, at a net charge of q"], "method": {"solvent": "There are two models of the water, both inside a continuum. The fuller one gives each solute 12 explicit outer waters, beyond any that are bound to its centre. The other has no outer waters. The continuum has no hydrogen bonds, and hydrates small or highly charged ions too weakly, so without outer waters a reaction that neutralises charge is often too favourable by many powers of ten.", "structures": "The learned potential OrbMol-v2, with a cheap continuum and corrections from DFT, searched the number of bound waters, the donors, the protons' places, the shape and the conformation. The lowest forms were then relaxed in B3LYP-D4 by PySCF, in C-PCM water with SMD's radii, with def2-SVP on H to F, def2-TZVP on heavier atoms (less the main groups' f functions), and diffuse functions on N, chalcogens and halogens. They were ranked by their free energy in ωB97M-V, the main method, less 8 kJ/mol for each bound water, which is our estimate of its gain from outer waters. The lowest was given outer waters, as were any close second and any likely form with one or two more bound waters, which may last only among outer ones. The lowest of those was then taken, by that method and the potential's vibrations, or by DFT's own where those were in doubt. It's used in every method. The model with no outer waters uses the form from which that cluster was begun, which needn't be its own lowest. Except under its clusters, a species is described below as it is with no outer waters.", "outer_waters": "The learned potential searched about 250 arrangements of the outer waters on that form, and B3LYP-D4 relaxed the whole of the likeliest cluster in which the solute keeps its protons and ligands. Its vibrations are from one-sided differences of DFT's forces, less the potential's estimate of their anharmonic error. A solute X has the chemical potential of X(H₂O)₁₂, less that of (H₂O)₁₂ at a twelfth of the liquid's concentration. One minimum so stands for the liquid's many arrangements. Bound waters may come off as it relaxes, which leaves more than 12 outer ones, and those further ones are subtracted at water's own chemical potential. The solute's conformation isn't searched again among the waters, so it may keep an inner hydrogen bond that they would really open. A free ligand, or an ion with only water's ligands, usually has the mean of two or three independent searches. Any CCSD(T) value with outer waters is ωB97M-V's, plus what CCSD(T) changes in the reaction without them, in which each proton is for this counted as H₃O⁺ less H₂O. There is none if a species has another form among the waters.", "free_energies": "All methods share the terms for nuclear motion: a rigid rotor with B3LYP-D4's unscaled harmonic vibrations, from differences of its forces, with Grimme's free-rotor entropy for modes under about 100 cm⁻¹. Small imaginary wavenumbers, which waters' nearly free turns often give, count as real. The terms include the spin's multiplicity and the symmetry number, which for a complex and its clusters is that of its donors on the nearest ideal polyhedron, halved if it's chiral and its ligand isn't. A linear complex has the whole molecule's, if that is larger. Other forms, conformers and orbital degeneracy aren't counted. Solutes are at 1 mol/L, and water is the pure liquid.", "stand_ins": "So it searched again, with a closed-shell element standing in for the centre, for the outer waters of [TaO(OH)₃(H₂O)₂], and for the outer waters of [Ta(C₄H₄O₆)(OH)₃(H₂O)]. DFT relaxed both results with the real element, and the second was taken if it was clearly lower or a new form.", "energies": "Final energies are single points by PySCF, in the def2-TZVPD basis with density fitting, in SMD's continuum of water at 25 °C, with SMD18's radii for Br and I and at least 2 Å for each metal. Elements past Kr have def2's scalar-relativistic core potentials, and there is no other relativity, no spin–orbit coupling and no counterpoise correction. The second continuum is C-PCM, with 1.2 times the van der Waals radii (1.32 Å for H, and at least 2.4 Å for metals) and no surface tensions. The values in a vacuum are on the same structures. There most ions with two or more negative charges don't bind their last electrons, which only the basis holds in. CCSD(T) is a composite estimate of its basis limit in a vacuum, with ωB97M-V's solvation energy added: Hartree–Fock in quadruple zeta, MP2's correlation extrapolated from triple and quadruple zeta (both by PySCF), and Psi4's DLPNO-CCSD(T) less its local MP2 in triple zeta, with its normal cut-offs, but for a tight one on pairs and looser ones on triples. The bases are jun-cc-pV(n+d)Z for H, B to F and Al to Cl, cc-pwCVnZ for the d block, and aug-cc-pwCVnZ less its highest diffuse shell for the heavier p block, with core potentials from Cu on. The d block's outer cores and the heavier p block's d shells are correlated, and other cores are frozen. On 14 small reactions of ours, the local approximation was 0.014 eV (0.6% of their mean size) from canonical CCSD(T) on average, and at most 0.04 eV (3%), and bound every complex a little too weakly. The local approximation can err more for a metal's oxo ions than for other species. On seven such reactions it was within 0.04 eV of canonical CCSD(T) for four, and off by 1.0, 2.2 and 2.3 powers of ten for the rest, the last being for HMnO₄'s pKa with no outer waters, which it puts at −2.0 against the canonical −4.3 (about 50% off).", "water": "With outer waters, a water molecule's chemical potential is the step from (H₂O)₁₂ to (H₂O)₁₃, by the means of about 16 searches of each. Without them, it's that of one molecule in the continuum, at 55.34 mol/L.", "properties": "Charges, spins and Wiberg's bond orders are of ωB97M-V's orbitals in SMD, in intrinsic atomic orbitals that are built on the free atoms' Hartree–Fock orbitals. The frontier levels are that calculation's too, where the lowest empty one is often a diffuse state, and the dipole is about the centre of mass.", "tests": "Of 464 species that were searched again with twice the starts, 13 came out over 14 kJ/mol lower with outer waters, which is 2.5 powers of ten in a constant, and 13 as much higher. The largest fall was 25 kJ/mol. Of 925 searches of outer waters on ions that had several, 1 ended over 25 kJ/mol above their middle one, or the lower of two. Such a stray is left out, but wouldn't be noticed in a complex with a ligand, which nearly always has only one. In 189 reactions with no outer waters, ωB97M-V/def2-QZVPPD was 2.9 kJ/mol from the main method on average (4.2% of their free energies' mean size). In 189 reactions with no outer waters, ωB97M-V by Psi4 was 0.9 kJ/mol from the main method on average (1.3% of their free energies' mean size).", "runs": "The runs below include those on rival forms, whose warnings needn't apply to the forms that are used."}, "results": [{"model": "with 12 outer waters", "equation": "[TaO(OH)₃(H₂O)₂] + C₄H₆O₆ ⇌ [Ta(C₄H₄O₆)(OH)₃(H₂O)] + 2 H₂O", "known_error": "We found too few measured constants of this sort to check it. As a rough guide, this is the check of our binding constants. Against 553 binding constants that were measured, or follow from measured constants, ωB97M-V's values with 12 outer waters were 2.5 powers of ten off on average (50% of their mean size), with a mean error of +1.8.", "scatter": "Independent searches of one solute's outer waters scatter by about 6 kJ/mol, which here is a standard deviation of about 1.4 in the value.", "log₁₀ K of exchange": {"ωB97M-V": 6.4, "PBE0-D3(BJ)": 7.8, "r²SCAN-D4": 6.4}}, {"model": "with no outer waters", "equation": "[TaO(OH)₃(H₂O)₂] + C₄H₆O₆ ⇌ [Ta(C₄H₄O₆)(OH)₃(H₂O)] + 2 H₂O", "known_error": "We found too few measured constants of this sort to check it. As a rough guide, this is the check of our binding constants. Against 553 binding constants that were measured, or follow from measured constants, ωB97M-V's values with no outer waters were 9.3 powers of ten off on average (185% of their mean size), with a mean error of +9.3.", "log₁₀ K of exchange": {"ωB97M-V": 12.5, "PBE0-D3(BJ)": 12.9, "r²SCAN-D4": 12.5, "LC-ωPBE-D3(BJ)": 13.6}, "in_another_continuum": {"ωB97M-V in C-PCM": 14.0}}], "free_energy's_parts_kJ_per_mol": {"ωB97M-V energy in a vacuum": -149.1, "ωB97M-V SMD solvation": 86.3, "B3LYP-D4 nuclear motion, with spin and symmetry": -8.4, "total with no outer waters": -71.2, "ωB97M-V change to the model with outer waters": 34.6, "total with 12 outer waters": -36.6}, "species": [{"species": "[TaO(OH)₃(H₂O)₂]", "spin": "singlet", "coordination_number": 6, "shape": "distorted octahedral", "opposite_each_other": ["H₂O and O", "H₂O and OH", "OH and OH"], "bonds_to_the_centre": [{"donor": "O", "B3LYP-D4_lengths_Å": [1.771], "ωB97M-V_bond_orders": [1.7]}, {"donor": "OH", "B3LYP-D4_lengths_Å": [1.96, 1.98, 1.981], "ωB97M-V_bond_orders": [0.83, 0.78, 0.77]}, {"donor": "H₂O", "B3LYP-D4_lengths_Å": [2.268, 2.445], "ωB97M-V_bond_orders": [0.3, 0.19]}], "ωB97M-V_charges_e": {"Ta": 1.89, "OH, on average": -0.46, "H₂O, on average": 0.16, "O": -0.81}, "most_positive_proton": {"on": "O", "ωB97M-V_charge_e": 0.441, "B3LYP-D4_bond_length_Å": 0.971}, "ωB97M-V_levels_eV": {"highest filled": -10.552, "lowest empty": 0.612}, "ωB97M-V_dipole_D": 18.75, "ωB97M-V_SMD_solvation_energy_kJ_per_mol": -246.6, "CCSD_T1_diagnostic": 0.0189, "B3LYP-D4_zero_point_energy_kJ_per_mol": 237.2, "symmetry_number": 1, "searched": {"relaxations by the learned potential": 264, "constitutions ranked by DFT": 14, "forms that DFT began to relax": 7}, "other_forms": [{"form": "[Ta(OH)₅(H₂O)]", "spin": "singlet", "shape": "octahedral", "donors": {"OH": 5, "H₂O": 1}, "free_energy_above_it_with_no_outer_waters_kJ_per_mol": {"ωB97M-V": -6.3, "PBE0-D3(BJ)": -4.6, "r²SCAN-D4": -7.1, "LC-ωPBE-D3(BJ)": -8.1}}, {"form": "[Ta(OH)₅]", "spin": "singlet", "shape": "trigonal bipyramidal", "donors": {"OH": 5}, "free_energy_above_it_with_no_outer_waters_kJ_per_mol": {"ωB97M-V": 4.1, "PBE0-D3(BJ)": -0.4, "r²SCAN-D4": 3.8, "LC-ωPBE-D3(BJ)": -0.5}}], "forms_compared_with_outer_waters": {"about": "Each is from its own search, and as DFT left it. Their free energies are by ωB97M-V and the learned potential's vibrations, and are unsure by about 10 kJ/mol. ", "forms": [{"form": "[TaO(OH)₃(H₂O)₂]", "spin": "singlet", "shape": "octahedral", "donors": {"OH": 3, "H₂O": 2, "O": 1}, "free_energy_kJ_per_mol": 0}, {"form": "[Ta(OH)₅(H₂O)]", "spin": "singlet", "shape": "octahedral", "donors": {"OH": 5, "H₂O": 1}, "free_energy_kJ_per_mol": 1}]}, "its_clusters_with_outer_waters": [{"hydrogen_bonds_given_to_the_outer_waters": 6, "hydrogen_bonds_taken_from_them": 4, "ωB97M-V_charge_on_them_e": 0.1, "B3LYP-D4_bonds_to_the_centre_Å": {"O": [1.796], "OH": [1.96, 1.962, 2.007], "H₂O": [2.196, 2.381]}, "ωB97M-V_chemical_potential_less_that_with_no_outer_waters_kJ_per_mol": -24.8}, {"hydrogen_bonds_given_to_the_outer_waters": 7, "hydrogen_bonds_taken_from_them": 6, "ωB97M-V_charge_on_them_e": 0.1, "B3LYP-D4_bonds_to_the_centre_Å": {"O": [1.787], "OH": [1.928, 1.988, 2.009], "H₂O": [2.242, 2.423]}, "ωB97M-V_chemical_potential_less_that_with_no_outer_waters_kJ_per_mol": -14.5}]}, {"species": "C₄H₆O₆", "spin": "singlet", "the_ligands'_movable_protons_are_on": {"carboxyl O": 2, "alcohol O": 2}, "most_positive_proton": {"on": "O", "ωB97M-V_charge_e": 0.438, "B3LYP-D4_bond_length_Å": 0.977}, "ωB97M-V_most_negative_donor's_charge_e": -0.63, "ωB97M-V_levels_eV": {"highest filled": -10.452, "lowest empty": 0.773}, "ωB97M-V_dipole_D": 5.71, "ωB97M-V_SMD_solvation_energy_kJ_per_mol": -78.4, "CCSD_T1_diagnostic": 0.0147, "B3LYP-D4_zero_point_energy_kJ_per_mol": 299.2, "symmetry_number": 1, "searched": {"relaxations by the learned potential": 220, "constitutions ranked by DFT": 1, "forms that DFT began to relax": 5}, "its_clusters_with_outer_waters": [{"hydrogen_bonds_given_to_the_outer_waters": 3, "hydrogen_bonds_taken_from_them": 6, "ωB97M-V_charge_on_them_e": 0.05, "ωB97M-V_chemical_potential_less_that_with_no_outer_waters_kJ_per_mol": 4.9}, {"hydrogen_bonds_given_to_the_outer_waters": 4, "hydrogen_bonds_taken_from_them": 5, "ωB97M-V_charge_on_them_e": 0.13, "ωB97M-V_chemical_potential_less_that_with_no_outer_waters_kJ_per_mol": 5.6}, {"hydrogen_bonds_given_to_the_outer_waters": 3, "hydrogen_bonds_taken_from_them": 4, "ωB97M-V_charge_on_them_e": 0.14, "ωB97M-V_chemical_potential_less_that_with_no_outer_waters_kJ_per_mol": -3.9}]}, {"species": "[Ta(C₄H₄O₆)(OH)₃(H₂O)]", "spin": "singlet", "coordination_number": 6, "shape": "distorted octahedral", "opposite_each_other": ["H₂O and OH", "OH and alcohol O of C₄H₄O₆", "OH and carboxyl O of C₄H₄O₆"], "bonds_to_the_centre": [{"donor": "alcohol O of C₄H₄O₆", "B3LYP-D4_lengths_Å": [1.961], "ωB97M-V_bond_orders": [0.82]}, {"donor": "carboxyl O of C₄H₄O₆", "B3LYP-D4_lengths_Å": [2.131], "ωB97M-V_bond_orders": [0.47]}, {"donor": "OH", "B3LYP-D4_lengths_Å": [1.916, 1.925, 1.926], "ωB97M-V_bond_orders": [0.97, 0.93, 0.93]}, {"donor": "H₂O", "B3LYP-D4_lengths_Å": [2.278], "ωB97M-V_bond_orders": [0.3]}], "ωB97M-V_charges_e": {"Ta": 2.0, "C₄H₄O₆": -1.03, "OH, on average": -0.37, "H₂O": 0.13}, "the_ligands'_movable_protons_are_on": {"alcohol O": 1, "carboxyl O": 1}, "most_positive_proton": {"on": "O", "ωB97M-V_charge_e": 0.436, "B3LYP-D4_bond_length_Å": 0.97}, "ωB97M-V_levels_eV": {"highest filled": -10.215, "lowest empty": 0.641}, "ωB97M-V_dipole_D": 11.58, "ωB97M-V_SMD_solvation_energy_kJ_per_mol": -177.1, "CCSD_T1_diagnostic": 0.0175, "B3LYP-D4_zero_point_energy_kJ_per_mol": 409.1, "symmetry_number": 1, "searched": {"relaxations by the learned potential": 792, "constitutions ranked by DFT": 96, "forms that DFT began to relax": 14}, "other_forms": [{"form": "[Ta(C₄H₄O₆)(OH)₃(H₂O)₂]", "spin": "singlet", "shape": "pentagonal bipyramidal", "donors": {"carboxyl O of C₄H₄O₆": 1, "alcohol O of C₄H₄O₆": 1, "H₂O": 2, "OH": 3}, "the_ligands'_movable_protons_are_on": {"alcohol O": 1, "carboxyl O": 1}, "free_energy_above_it_with_no_outer_waters_kJ_per_mol": {"ωB97M-V": 31.5, "PBE0-D3(BJ)": 37.8, "r²SCAN-D4": 29.3, "LC-ωPBE-D3(BJ)": 37.3}}, {"form": "[Ta(C₄H₃O₆)(OH)₂(H₂O)]", "spin": "singlet", "shape": "octahedral", "donors": {"carboxyl O of C₄H₃O₆": 2, "alcohol O of C₄H₃O₆": 1, "OH": 2, "H₂O": 1}, "the_ligands'_movable_protons_are_on": {"alcohol O": 1}, "free_energy_above_it_with_no_outer_waters_kJ_per_mol": {"ωB97M-V": 34.5, "PBE0-D3(BJ)": 36.7, "r²SCAN-D4": 38.5, "LC-ωPBE-D3(BJ)": 32.2}}], "B3LYP-D4_harmonic_wavenumbers_cm⁻¹": "17 35 58 93 104 122 145 159 172 190 198 210 218 220 245 253 273 280 298 302 322 332 356 386 446 491 499 514 553 563 588 594 628 642 648 669 678 688 791 849 899 914 933 1002 1082 1152 1188 1216 1248 1295 1325 1337 1354 1384 1625 1699 1784 3066 3110 3357 3580 3790 3792 3795 3815 3822", "B3LYP-D4_atoms_Å": "Ta 0.000 0.000 0.000; O 1.386 1.612 -0.154; C 2.623 1.437 0.201; O 3.498 2.294 0.147; C 2.902 0.007 0.703; O 1.720 -0.734 0.592; C 3.416 0.026 2.149; O 2.465 0.628 3.019; C 3.709 -1.404 2.615; O 4.489 -2.134 2.038; O 3.056 -1.798 3.698; H 3.693 -0.427 0.068; H 4.369 0.575 2.174; O 0.132 -0.637 -1.802; O -1.297 1.388 -0.314; O -0.100 0.744 2.151; O -1.118 -1.410 0.682; H 2.870 1.362 3.508; H 2.484 -1.061 4.005; H -0.450 -0.357 -2.526; H -1.172 2.348 -0.325; H 0.790 0.780 2.585; H -0.515 1.612 2.281; H -1.350 -1.586 1.606", "its_clusters_with_outer_waters": [{"hydrogen_bonds_given_to_the_outer_waters": 5, "hydrogen_bonds_taken_from_them": 7, "ωB97M-V_charge_on_them_e": 0.13, "B3LYP-D4_bonds_to_the_centre_Å": {"alcohol O of C₄H₄O₆": [1.966], "carboxyl O of C₄H₄O₆": [2.17], "OH": [1.862, 1.918, 1.971], "H₂O": [2.28]}, "ωB97M-V_chemical_potential_less_that_with_no_outer_waters_kJ_per_mol": -0.9}], "the_first_cluster's_B3LYP-D4_atoms_Å": "Ta 0.000 0.000 0.000; O 1.368 1.680 0.132; C 2.616 1.451 0.380; O 3.506 2.302 0.309; C 2.891 0.000 0.793; O 1.730 -0.747 0.559; C 3.294 -0.042 2.279; O 2.305 0.533 3.110; C 3.538 -1.492 2.711; O 4.318 -2.233 2.147; O 2.832 -1.884 3.761; H 3.733 -0.385 0.194; H 4.253 0.490 2.391; O 0.291 -0.293 -1.873; O -1.309 1.450 -0.263; O -0.208 0.477 2.220; O -1.165 -1.410 0.348; H 2.648 1.373 3.548; H 2.279 -1.122 4.048; H -0.491 -0.371 -2.493; H -1.050 2.289 -0.717; H 0.690 0.579 2.639; H -0.734 1.300 2.402; H -1.883 -1.831 0.933; O -3.022 -2.334 1.858; H -3.761 -1.748 1.560; H -2.689 -1.954 2.706; O -1.795 2.640 2.199; H -2.657 2.667 2.640; H -1.954 2.304 1.288; O 2.324 3.714 -2.062; H 1.365 3.792 -1.873; H 2.722 3.454 -1.210; O -1.636 -1.241 3.968; H -1.110 -0.644 3.392; H -2.078 -0.654 4.600; O -3.586 0.476 -1.371; H -4.119 1.209 -1.714; H -2.796 0.900 -0.945; O 2.397 1.091 -3.164; H 1.668 0.621 -2.708; H 2.367 2.004 -2.804; O -0.465 3.829 -1.396; H -0.291 4.213 -0.506; H -1.089 4.430 -1.832; O 3.008 4.459 2.118; H 2.043 4.498 1.934; H 3.325 3.836 1.433; O -1.920 -0.554 -3.361; H -2.598 -0.202 -2.736; H -1.965 0.026 -4.137; O -4.937 -0.714 0.745; H -4.475 -0.269 -0.007; H -5.251 0.008 1.310; O 0.403 4.090 1.203; H 0.761 3.238 0.869; H -0.368 3.817 1.740; O 3.219 2.725 4.196; H 2.662 3.028 4.930; H 3.132 3.423 3.491"}], "run_times": ["a search by a learned potential (OrbMol-v2, with a cheap continuum), with single points by B3LYP-D4 in C-PCM water in PySCF, 2 runs (3 to 14 atoms): 18 to 81 s each on 8 vCPUs (AMD EPYC, Intel Xeon).", "relaxation of the likeliest forms by B3LYP-D4 in C-PCM water, in PySCF, 2 runs (14 to 16 atoms): 200 to 387 s each on 8 vCPUs (AMD EPYC).", "a search by a learned potential (OrbMol-v2, with a cheap continuum), with single points and forces by B3LYP-D4 in C-PCM water in PySCF (20 atoms): 181 s on 8 vCPUs (AMD EPYC).", "relaxation of the likeliest forms by B3LYP-D4 in C-PCM water, in PySCF, 2 runs (3 to 11 atoms): 17 to 43 s each on 4 vCPUs (AMD EPYC, Intel Xeon).", "vibrations by B3LYP-D4 in C-PCM water, in PySCF, 2 runs (3 to 11 atoms): 5 to 230 s each on 4 vCPUs (AMD EPYC, Intel Xeon).", "def2-TZVPD single points in PySCF, in four functionals in SMD water, and in ωB97M-V also in C-PCM and a vacuum, 11 runs (3 to 21 atoms): 11 to 1,063 s each on 4 vCPUs (AMD EPYC).", "vibrations by B3LYP-D4 in C-PCM water, in PySCF, 6 runs (14 to 27 atoms): 143 to 1,441 s each on 16 vCPUs (AMD EPYC).", "a search for forms with more bound waters by a learned potential (OrbMol-v2, with a cheap continuum), with single points by B3LYP-D4 in C-PCM water in PySCF, 2 runs (17 to 27 atoms): 41 to 95 s each on 8 vCPUs (AMD EPYC).", "a search of outer waters by a learned potential (OrbMol-v2, with a cheap continuum), 8 runs (50 to 60 atoms): 566 to 1,303 s each on 32 vCPUs (AMD EPYC, Intel Xeon).", "relaxation with outer waters by B3LYP-D4 in C-PCM water, in PySCF, 11 runs (50 to 52 atoms): 409 to 943 s each on 16 vCPUs (AMD EPYC, Intel Xeon).", "a search of outer waters by a learned potential (OrbMol-v2, with a cheap continuum), with a closed-shell stand-in for the centre, 5 runs (50 to 60 atoms): 758 to 2,411 s each on 32 vCPUs (AMD EPYC, Intel Xeon).", "def2-TZVPD single points in PySCF, in three functionals in SMD water, 7 runs (50 to 52 atoms): 920 to 1,145 s each on 16 vCPUs (AMD EPYC, Intel Xeon).", "vibrations with outer waters by B3LYP-D4 in C-PCM water, in PySCF, 13 runs (50 to 60 atoms): 1,331 to 5,274 s each on 32 vCPUs (AMD EPYC, Intel Xeon).", "a search by a learned potential (OrbMol-v2, with a cheap continuum), with single points by B3LYP-D4 in C-PCM water in PySCF, 2 runs (16 to 30 atoms): 230 to 667 s each on 16 vCPUs (AMD EPYC, Intel Xeon).", "relaxation of the likeliest forms by B3LYP-D4 in C-PCM water, in PySCF, 3 runs (27 atoms): 255 to 1,206 s each on 16 vCPUs (AMD EPYC, Intel Xeon).", "a search by a learned potential (OrbMol-v2, with a cheap continuum), with single points and forces by B3LYP-D4 in C-PCM water in PySCF, 2 runs (30 atoms): 918 to 995 s each on 16 vCPUs (AMD EPYC, Intel Xeon).", "def2-TZVPD single points in PySCF, in four functionals in SMD water, and in ωB97M-V also in C-PCM and a vacuum, 6 runs (24 to 27 atoms): 570 to 1,153 s each on 8 vCPUs (AMD EPYC).", "relaxation with outer waters by B3LYP-D4 in C-PCM water, in PySCF, 2 runs (60 atoms): 884 to 1,058 s each on 32 vCPUs (AMD EPYC).", "def2-TZVPD single points in PySCF, in three functionals in SMD water (60 atoms): 1,359 s on 32 vCPUs (Intel Xeon)."]}